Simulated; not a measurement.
{"formula": "TmAlB4", "space_group": "Pbam", "property": "vacancy", "of": {"defect": "Al vacancy", "charge": 0}, "method": {"name": "r²SCAN supercell, relaxed in a fixed cell", "program": "our DFT code", "known_error": "In 25 pure metals the vacancy's energy was 0.3 eV from the measured one on average and up to 1.1 eV off; no alloy or metallic compound was checked, and of magnetic compounds only two oxides, whose O vacancies were 0.3 and 0.9 eV too high."}, "notes": ["It is in a supercell of 96 atoms that repeats every 9.2 Å.", "Its cell was run without spin, so no moment was looked for.", "The 4f electrons of Tm are held in the core, so their moments are left out, and their number can't change beside a vacancy.", "In the compound the chemical potential of Al is at most its element's, and wherever it is lower, the vacancy costs less by as much.", "The remaining notes are on the crystal's structure and ground state.", "Tm is calculated as trivalent, with its 4f electrons held in the core, so their moment and levels are left out. Its PAW file is pslibrary's, regenerated with an added f projector that was set by agreement with VASP."], "caution": "Some of these results are doubtful; see the notes after them.", "structure": {"cell": {"a": 5.906, "b": 11.448, "c": 3.515}, "sites": [["Tm", "4g", 0.1294, 0.1502, 0], ["Al", "4g", 0.1378, 0.4102, 0], ["B", "4h", 0.0262, 0.693, 0.5], ["B", "4h", 0.1142, 0.5473, 0.5], ["B", "4h", 0.133, 0.9693, 0.5], ["B", "4h", 0.2095, 0.8126, 0.5]], "relaxed_in": "r²SCAN", "starting_structure": "a calculated one from the Materials Project"}, "values": {"formation_energy_with_its_atom_put_in_its_element_eV": 0.95, "the_same_with_no_atom_moved_eV": 1.17, "element_as": "fcc Al (space group Fm-3m)", "change_of_net_moment_without_4f_moments_muB": null}, "ground_state": {"method": "r²SCAN", "program": "our DFT code", "energy_above_hull_meV_per_atom": 0, "magnetic_order_without_4f_moments": "none"}, "notes_on_the_results": {"notes": ["The energy with no atom moved is rough, since it adds the gain by relaxing as found on the relaxation's coarser k-points.", "Relaxing moves the nearest atoms: 10 B by under 0.01 Å; 1 Al by 0.17 Å inwards.", "The final run's finer k-points lowered the vacancy's energy by 0.09 eV, which is included. A learned potential (PET-OMat) gave DFT its first guess, and found no other low minimum by pushing the atoms around this vacancy."]}, "run_times": {"this_property": ["The learned potential PET-OMat, relaxations of a supercell with a vacancy (95 atoms, 1 defect position): 24 s on 16 vCPUs (AMD EPYC).", "Our DFT code, r²SCAN relaxation in a fixed cell, 2 runs (16 k-points, 4 steps): 43 s (96 atoms) and 45 s (95 atoms) on 16 vCPUs (Intel Xeon).", "Our DFT code, r²SCAN single point, 3 runs: from 36 s (24 atoms, 600 k-points) to 94 s (95 atoms, 150 k-points) on 16 vCPUs, summing to 3.0 min.", "Our DFT code, r²SCAN single point (24 atoms, 64 k-points): 29 s on 4 vCPUs (Intel Xeon).", "Together these used 79 vCPU-minutes.", "Its runs, timed or not, include those on the perfect crystal, but not any shared ones behind its element's energy."]}}